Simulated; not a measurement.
{"formula": "BaCaAg2Sb2", "space_group": "P-3m1", "property": "spin–orbit splittings at the band edges", "method": {"name": "r²SCAN with spin–orbit coupling", "program": "dft", "known_error": "In our tests on 11 semiconductors with no atom heavier than tellurium, r²SCAN's split-off energies were typically 5% under the measured ones (in Carrier and Wei, arXiv:cond-mat/0403409), while its gaps are usually too narrow, and its spin splittings have had only one test against measurement (Sakano et al., arXiv:1205.3005)."}, "notes": ["The bands, and so the gap, were made self-consistent with spin–orbit coupling, with no atom moved."], "caution": "The crystal's structure or ground state is in some doubt; see the notes after the results.", "structure": {"cell": {"a": 4.774, "c": 8.475}, "sites": [["Ba", "1a", 0, 0, 0], ["Ca", "1b", 0, 0, 0.5], ["Ag", "2d", "1/3", "2/3", 0.3], ["Sb", "2d", "1/3", "2/3", 0.7315]], "relaxed_in": "r²SCAN+rVV10", "starting_structure": "a calculated one from the Alexandria database"}, "values": {"r²SCAN_gap_without_the_coupling_eV": 0.12, "r²SCAN_gap_with_the_coupling_eV": 0.0}, "ground_state": {"method": "r²SCAN+rVV10", "program": "dft", "energy_above_hull_meV_per_atom": 1, "magnetic_order": "none"}, "notes_on_the_results": {"notes": ["With the coupling any gap is under 0.05 eV in this functional, so there are no band edges to tell of.", "HSE06 with the coupling keeps a gap, of 0.12 eV.", "The remaining notes are on the crystal's structure and ground state.", "In r²SCAN+rVV10, a gap as narrow as this crystal's is often half the real one, or less."]}, "run_times": {"this_property": ["r²SCAN single point, 2 runs (6 atoms): 6 s (75 k-points) and 10 s (288 k-points) on 4 vCPUs (AMD EPYC).", "r²SCAN single point with band energies, 2 runs (6 atoms, 196 k-points): 11 s (bands at 26 k-points) and 23 s (bands at 125 k-points) on 4 vCPUs (AMD EPYC).", "r²SCAN+SOC single point with band energies (6 atoms, 144 k-points, with a search for the band edges over many further k-points): 9 s on 16 vCPUs (AMD EPYC).", "Together these used 5.7 vCPU-minutes."]}}